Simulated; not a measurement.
{"formula": "SrCu4Ga4", "space_group": "I4/m", "property": "relaxed structure and formation energy", "method": {"name": "r²SCAN", "program": "dft", "known_error": "On alloys and other crystals with few anions or none in our tests, it missed measured formation enthalpies by 0.05 eV per atom and volumes by 1.5% on average. Its competing phases and elements may have used any of our builds. Put on one zero, their energies agreed within 0.13 meV per atom in nine of ten, but about one magnetic run in fifty ended in another state."}, "notes": ["A learned potential took the relaxation's first steps, and DFT finished it. No distortion of lower symmetry was looked for, except any that an order of spins or orbitals brings, so the crystal may be unstable against one.", "The hull is built from a list of measured and predicted phases of these elements, in the same method. Most of those were relaxed by a learned potential and then loosely by DFT, which in a few left the potential's cell as it was.", "In our tests the cohesive energies of 22 transition metals missed by 0.4 eV per atom on average, and a compound carries its elements' errors in proportion.", "The states at the Fermi level are averaged over about 0.1 eV.", "The formation energy is relative to fcc Sr (ferromagnetic in r²SCAN, unlike the real metal; the moments lower that metal by about 8 meV per Sr atom), fcc Cu and α-Ga.", "Our list of phases has no other structure of this formula, so none was compared."], "values": {"formation_energy_eV_per_atom": -0.194, "energy_above_hull_meV_per_atom": 99, "cohesive_energy_eV_per_atom": 3.39, "band_gap_eV": 0.0, "states_at_fermi_level_per_eV_per_atom": 0.17, "unenhanced_sommerfeld_coefficient_mJ_per_K2_per_mol_of_atoms": 0.39, "density_g_per_cm3": 6.51, "volume_Å3_per_atom": 17.6, "magnetic_order": "none", "dimensions_of_bonding": 3, "is_polar": false, "nearest_neighbours_Å": {"Cu–Ga": 2.38, "Sr–Cu": 3.2}, "neighbours": {"Sr": "12 Cu (4 at 3.20 and 8 at 3.67 Å) and 4 Ga at 3.42 Å", "Cu": "5 Ga at 2.38 to 2.71 Å, 2 Cu at 2.70 Å and 3 Sr (1 at 3.20 and 2 at 3.67 Å)", "Ga": "5 Cu at 2.38 to 2.71 Å, 5 Ga (1 at 2.63 and 4 at 2.92 Å) and 1 Sr at 3.42 Å"}, "lowest_mixture_of_other_formulas": [{"formula": "SrCu9Ga4", "space_group": "I4/mcm", "share_of_atoms": 0.691, "formation_energy_eV_per_atom": -0.21, "structure_is_from": "Alexandria"}, {"formula": "SrGa4", "space_group": "I4/mmm", "share_of_atoms": 0.309, "formation_energy_eV_per_atom": -0.479, "structure_is_from": "the Materials Project"}], "energy_above_that_mixture_meV_per_atom": 99}, "structure": {"cell": {"a": 8.379, "c": 4.512}, "sites": [["Sr", "2a", 0, 0, 0], ["Cu", "8h", 0.2016, 0.3246, 0], ["Ga", "8h", 0.1144, 0.6078, 0]], "relaxed_in": "r²SCAN", "before_relaxation": {"source": "a calculated one from the Alexandria database", "space_group": "I4/m", "cell": {"a": 8.492, "c": 4.56}, "sites": [["Sr", "2a", 0, 0, 0], ["Cu", "8h", 0.2039, 0.3261, 0], ["Ga", "8h", 0.1147, 0.6079, 0]]}}, "notes_on_the_results": {"notes": ["No lower state came from starting with parallel spins.", "Its electrons could fill whole bands, but these overlap the next by at least 1.09 eV."]}, "run_times": {"relaxation_and_ground_state": ["The learned potential PET-MAD, first guess at the structure, which DFT may not use (9 atoms): 14 s on 4 vCPUs (AMD EPYC).", "r²SCAN single point, 5 runs (9 atoms): from 9 s (256 k-points, spin-polarised, light settings) to 29 s (648 k-points) on 4 vCPUs, summing to 86 s.", "r²SCAN relaxation (9 atoms, 320 k-points, 6 steps): 20 s on 16 vCPUs (Intel Xeon).", "r²SCAN single point with band energies (9 atoms, 320 k-points, bands at 194 k-points): 14 s on 16 vCPUs (Intel Xeon).", "Together these used 16 vCPU-minutes."]}}